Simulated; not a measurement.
{"formula": "ZnTcF6", "space_group": "R-3", "property": "Bader charges", "method": {"name": "r²SCAN, with Bader's analysis of the density", "program": "our DFT code", "known_error": "In our tests on over 100 crystals, our DFT code's and VASP's mean charges of an element differed by 0.01 e in the median, and by about 0.3 e at most, in perchlorates, where our DFT code's match a calculation with all the electrons."}, "notes": ["A Bader charge is not an oxidation state: in a salt it's usually smaller, and in an alloy it also counts how the atoms share the space.", "Our own script averages the atoms' charges, and gives any maximum of the density on a bond between two like atoms of a non-metal or metalloid to those atoms.", "The remaining notes are on the crystal's structure and ground state.", "r²SCAN can choose the wrong magnetic order, or give one to a crystal that really has none."], "caution": "The crystal's structure or ground state is in some doubt; see the notes after the results.", "values": {"mean_charges_e": {"Zn": 1.58, "Tc": 2.45, "F": -0.67}, "mean_basin_volumes_Å3": {"Zn": 8.4, "Tc": 10.4, "F": 14.0}}, "structure": {"cell": {"a": 5.076, "c": 13.815}, "sites": [["Zn", "3a", 0, 0, 0], ["Tc", "3b", 0, 0, 0.5], ["F", "18f", 0.0073, 0.372, 0.2484]], "relaxed_in": "r²SCAN", "starting_structure": "a calculated one from the Alexandria database"}, "ground_state": {"method": "r²SCAN", "program": "our DFT code", "energy_above_hull_meV_per_atom": 0, "magnetic_order": "ferromagnetic", "kind_of_order_is_decided_in_this_method": false}, "notes_on_the_results": {"notes": ["The remaining notes are on the crystal's structure and ground state.", "The magnetic order is undecided, since the lowest states are too close to rank with confidence.", "The gap depends on the order: in r²SCAN and on the same k-points, another state, with opposed spins and no net moment, has a gap that is 0.12 eV wider.", "Without a U, the gap in r²SCAN of a compound with moments on an open d shell can be several times too narrow."]}, "run_times": {"this_property": ["Our DFT code, r²SCAN single point with Bader charges (8 atoms, 8×8×8 k-mesh, spin-polarised): 31 s on 4 vCPUs (Intel Xeon)."]}}